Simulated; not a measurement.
{"title": "BH₃(g) → BH₂* + H*, at an atom of a step's edge and the lower terrace's nearest (bare C and bare Si) on otherwise H-covered 4H-SiC(0001) with bilayer steps", "sort": "dissociative adsorption", "process": "epitaxy on 4H-SiC from the vapour, or its doping, pretreatment or contamination", "equation": "BH₃(g) → BH₂* + H*", "surface": "H-covered 4H-SiC(0001) with bilayer steps: the face that ends in Si, with a strip of the top bilayer, four zigzag chains wide, that runs along ⟨11-20⟩ and repeats every eight. The slab is two atomic layers thinner between the strips. The site is at the edge that ends in atoms with one dangling bond each. At the other edge, a top atom of Si is bonded to the lower terrace, and one of C bears two H. The terraces are far narrower than an off-axis wafer's, and only one of the polytype's two sorts of bilayer is on top. Each dangling bond bears H, except at the reacting site. The site is an atom of a step's edge and the lower terrace's nearest (C and Si), which are bare. What it costs to uncover a site isn't counted. In the equation, * marks a group on the surface.", "molecules": ["borane"], "series": [{"series": "dissociative adsorption, as the reaction changes (crystal: 4H-SiC; face: (0001) with bilayer steps; cover of the other sites: H; at an atom of a step's edge and the lower terrace's nearest (bare C and bare Si))", "what_changes": "the reaction", "here": "BH₃(g) → BH₂* + H*"}, {"series": "dissociative adsorption, as the site changes (reaction: BH₃(g) → BH₂* + H*; crystal: 4H-SiC; face: (0001) with bilayer steps; cover of the other sites: H)", "what_changes": "the site", "here": "at an atom of a step's edge and the lower terrace's nearest (bare C and bare Si)"}, {"series": "dissociative adsorption, as the face changes (reaction: BH₃(g) → BH₂* + H*; crystal: 4H-SiC; cover of the other sites: H; site: an atom of a step's edge and the lower terrace's nearest)", "what_changes": "the face", "here": "(0001) with bilayer steps, at an atom of a step's edge and the lower terrace's nearest (bare C and bare Si)"}], "method": {"slab": "The slab has 6 atomic layers, and was built at the bulk's r²SCAN+rVV10 lattice constants. Its lowest two layers are held, as is the underside's ending of H. The top's reconstruction and cover were chosen, and weren't tested against others. For this record DFT relaxed all but the 96 held atoms of the slab's 222 (Si₈₀C₈₀H₆₂), in a periodic cell of 12.30 by 21.30 Å at 90° (2.62 nm²) that is 22.5 Å high.", "dft": "Plane-wave PAW DFT in our DFT code, with a cutoff of 510 eV (around which the plane waves fade out), the single k-point (0.25, 0.25), Gaussian smearing of 0.02 eV and a dipole correction. Each gas is one molecule in a box, at the same cutoff. Structures were converged on r²SCAN+rVV10's own forces, to 0.03 eV/Å unless a doubt says otherwise, by our optimiser, in which a learned potential only chooses the next point. Each energy is then a single point with a search for lower electronic states, magnetic ones included. The values in HSE06-D3(BJ), rev-vdW-DF2 and RPBE are such single points on r²SCAN+rVV10's structures, and not those methods' own minima or saddles. RPBE has no dispersion term, so can put a state that dispersion binds, as it does a large adsorbed molecule, far too high.", "search": "Paths were searched with the potential PET-MAD (PET-MAD-S 1.6, learned from r²SCAN without spin), with D3(BJ) added. From 2 choices of reacting atoms it relaxed 80 poses with the bonds half made, tried to climb from 2 of them to saddles, and drove the bonds from 10 other starts, and found 5 paths, repeats included. The choices were of these sorts: BH₂ goes to the C atom and H to the Si atom; BH₂ goes to the Si atom and H to the C atom. DFT puts this surface lowest with opposed spins on its two bare atoms, but the potential knows no spin and searched on the closed shell's structure, so a radical's route could have been missed. One of the lowest paths was then tried in DFT. A lower path, or another reaction altogether, may exist. Any barrier between the gas and the path's start wasn't searched for in DFT.", "zero_point_terms": "They are harmonic, from the vibrations of 14 atoms at and around the reacting bonds, with all the others held. Each is for r²SCAN+rVV10's own states, and needn't suit a method whose value is between others."}, "known_errors": ["This sort of step missed our check against measurements. Against 3 measured activation energies of hydrides' and HCl's sticking on Si(001) and Ge(001), with zero-point terms added and the lowest of our mechanisms for each, r²SCAN+rVV10 was off by 0.33 eV on average (98% of their mean size), and too low in each. On the same structures the error was 0.26 eV (77%) in HSE06-D3(BJ), 0.21 eV (62%) in rev-vdW-DF2, 0.19 eV (57%) in RPBE. An apparent activation energy of sticking is only a rough measure of the saddle's energy from the gas.", "In 94 random steps of this kind, a second search with two to four times the tries found a path more than 0.1 eV lower, or one with no barrier, in 6, where barriers averaged 1.0 eV. Six slower ones hadn't ended, and neither search can find a mechanism that wasn't among its routes.", "On our structures, mostly of non-metals, VASP's single points repeated 133 of r²SCAN+rVV10's barriers to 0.008 eV on average (1% of their mean size), and 159 reaction energies to 0.012 eV (1%). A finer k-mesh moved such values by under 0.01 eV on average (under 1%), and by 0.17 eV at most.", "Energies are electronic ones, extrapolated to no smearing, with no zero-point, thermal or entropy terms and no spin–orbit coupling. They hold for this slab and coverage, and the slab's size wasn't varied for this case."], "reacting_bonds": {"site_and_mechanism": "BH₂ goes to the C atom and H to the Si atom", "bonds_to_form": ["B223–C30", "H224–Si50"], "bonds_to_break": ["B223–H224"]}, "outcome": "No barrier was found along this path. DFT followed it downhill to the reacted state. It starts 0.19 eV below the reactants apart, with the gas's nearest atom 2.6 Å from one of the surface's.", "values": [{"quantity": "barrier from the path's start to its end", "definition": "No saddle was found, in r²SCAN+rVV10. The other methods didn't test that.", "eV": {"r²SCAN+rVV10": 0.0}}, {"quantity": "reaction energy", "definition": "The energy of the path's end less that of the reactants apart. It's negative where the step releases energy. The product is the minimum in which this path ends, and may not be the lowest.", "eV": {"r²SCAN+rVV10": -3.85, "HSE06-D3(BJ)": -4.12, "rev-vdW-DF2": -3.84, "RPBE": -3.21}, "agreement": "The slab's 3 methods with dispersion agree on the sign, and span 0.28 eV, or 7% of r²SCAN+rVV10's value. RPBE, without dispersion, has the same sign as r²SCAN+rVV10.", "zero_point_term_to_add_eV": {"r²SCAN+rVV10": 0.16}}], "states": {"about": "All of these are r²SCAN+rVV10's, unless a key names another method. An atom's number is its place in the cell, and a bonded neighbour is any atom within about 1.3 times the sum of the covalent radii, which at a saddle can be a mere contact. Energies count from the surface before the step, with any arriving gas far away. Stiff vibrations are the harmonic ones above 1300 cm⁻¹, of the atoms around the reacting bonds alone. Bader's charges are left out where their basins were doubtful, and on a slab with covalent bonds between like atoms, where their signs can mislead. Löwdin's are on another scale, and are too positive by the electrons that their orbitals miss, as their mean shows. Atoms' moments are Hirshfeld's. A slab's gap and edges are those of the whole thin slab at its k-points, surface states and underside included, so they aren't the material's own. Those points omit Γ, so they can overstate even the slab's gap, and serve only to compare states. Where a molecule has no bound empty level, its LUMO is a state of its box. The dipole is the whole cell's, and is positive where its positive end is on top.", "in_order": [{"state": "the surface before the step", "is": "a minimum", "stiff_vibrations_per_cm": [2176, 2184], "bonded_neighbours_Å": {"C30": "Si46 1.84, Si14 1.84, Si15 1.85", "Si50": "C82 1.88, C86 1.88, C85 1.88"}, "loewdin_charges_e": {"C30": -0.8, "Si50": 0.83, "mean of all atoms": 0.04}, "moments_muB": {"cell": 0.0, "C30": 0.57, "Si50": -0.55}, "gap_eV": {"r²SCAN+rVV10": 1.09, "HSE06-D3(BJ)": 1.58}, "band_edges_from_the_vacuum_eV": {"r²SCAN+rVV10": {"highest_filled": -5.36, "lowest_empty": -4.27}, "HSE06-D3(BJ)": {"highest_filled": -5.56, "lowest_empty": -3.98}}, "dipole_e_Å": -2.43}, {"state": "the arriving gas", "is": "a molecule of BH₃", "lengths_Å": {"B223–H224": 1.19}, "stiff_vibrations_per_cm": [2560, 2691, 2692], "bonded_neighbours_Å": {"B223": "H225 1.19, H226 1.19, H224 1.19", "H224": "B223 1.19"}, "loewdin_charges_e": {"B223": 0.02, "H224": 0.06, "mean of all atoms": 0.05}, "homo_lumo_gap_eV": {"r²SCAN+rVV10": 6.27, "HSE06-D3(BJ)": 7.17}}, {"state": "the path's start", "is": "no minimum, but the point from which DFT's free relaxation began, as the potential's search placed it", "energy_eV": -0.19, "lengths_Å": {"B223–C30": 3.42, "H224–Si50": 3.93, "B223–H224": 1.19}}, {"state": "the path's end", "is": "a minimum", "energy_eV": -3.85, "lengths_Å": {"B223–C30": 1.55, "H224–Si50": 1.49, "B223–H224": 2.6}, "stiff_vibrations_per_cm": [2170, 2178, 2179, 2548, 2602], "bonded_neighbours_Å": {"C30": "B223 1.55, Si15 1.89, Si14 1.89, Si46 1.90", "Si50": "H224 1.49, C86 1.88, C85 1.88, C82 1.88", "B223": "H226 1.20, H225 1.20, C30 1.55", "H224": "Si50 1.49"}, "loewdin_charges_e": {"C30": -0.86, "Si50": 0.97, "B223": 0.02, "H224": -0.11, "mean of all atoms": 0.04}, "gap_eV": {"r²SCAN+rVV10": 3.23, "HSE06-D3(BJ)": 3.88}, "dipole_e_Å": -2.45}]}, "structures": {"about": "Positions in Å of the reacting groups and the atoms that hold them, with the vacuum along +z. The slab is periodic in its plane, so two bonded atoms may be printed a cell apart. The minima and saddles are r²SCAN+rVV10's.", "the path's start": "Si14 3.06 8.79 12.76; Si15 6.15 8.79 12.76; C30 4.60 9.54 12.08; Si46 4.61 9.76 10.24; Si50 3.08 12.41 10.18; C82 3.07 10.63 9.60; C85 1.54 13.32 9.61; C86 4.62 13.32 9.60; B223 4.33 11.71 14.71; H224 3.64 12.44 14.07; H225 3.84 10.92 15.46; H226 5.52 11.79 14.64", "the path's end": "Si14 3.06 8.76 12.74; Si15 6.16 8.76 12.74; C30 4.61 9.67 12.17; Si46 4.61 9.76 10.27; Si50 3.08 12.43 10.20; C82 3.08 10.65 9.61; C85 1.54 13.32 9.59; C86 4.61 13.32 9.59; B223 4.62 10.92 13.09; H224 3.09 12.48 11.69; H225 3.61 11.36 13.56; H226 5.64 11.38 13.52"}, "run_times": ["relaxations with the learned potential PET-MAD and D3(BJ) (222 atoms): 46 s on 8 vCPUs (AMD EPYC).", "r²SCAN+rVV10 relaxation in our DFT code, with the learned potential PET-MAD choosing the steps, 4 runs (222 to 226 atoms): 60 to 1,449 s each on 16 vCPUs (AMD EPYC, Intel Xeon).", "r²SCAN+rVV10 single point in our DFT code, with a search for lower electronic states, 6 runs (222 to 226 atoms): 210 to 428 s each on 16 vCPUs (AMD EPYC, Intel Xeon).", "search for the step's paths with the learned potential PET-MAD and D3(BJ) (226 atoms): 4,570 s on 16 vCPUs (AMD EPYC).", "r²SCAN+rVV10 relaxation of a molecule in our DFT code, with the learned potential PET-MAD choosing the steps (4 atoms): 18 s on 8 vCPUs (AMD EPYC).", "r²SCAN+rVV10 single point of a molecule in our DFT code, with a search for lower electronic states (4 atoms): 20 s on 8 vCPUs (AMD EPYC).", "r²SCAN+rVV10 search for saddles and their ends in our DFT code, with the learned potential PET-MAD choosing the steps (226 atoms): 1,263 s on 16 vCPUs (AMD EPYC).", "rev-vdW-DF2 single point of a molecule in our DFT code, with a search for lower electronic states (4 atoms): 9 s on 8 vCPUs (AMD EPYC).", "RPBE single point of a molecule in our DFT code, with a search for lower electronic states (4 atoms): 6 s on 8 vCPUs (AMD EPYC).", "HSE06-D3(BJ) single point of a molecule in our DFT code, with a search for lower electronic states (4 atoms): 12 s on 8 vCPUs (AMD EPYC).", "rev-vdW-DF2 single point in our DFT code, with a search for lower electronic states, 2 runs (222 to 226 atoms): 167 to 191 s each on 16 vCPUs (AMD EPYC, Intel Xeon).", "RPBE single point in our DFT code, with a search for lower electronic states, 2 runs (222 to 226 atoms): 118 to 183 s each on 16 vCPUs (AMD EPYC).", "HSE06-D3(BJ) single point in our DFT code, with a search for lower electronic states, 2 runs (222 to 226 atoms): 29 to 30 s each on one H200.", "r²SCAN+rVV10 force constants by finite differences in our DFT code, 2 runs (222 to 226 atoms): 2,190 to 3,196 s each on 16 vCPUs (AMD EPYC).", "r²SCAN+rVV10 force constants by finite differences in our DFT code (4 atoms): 39 s on 8 vCPUs (AMD EPYC)."]}